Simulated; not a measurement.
{"formula": "NiRh2Ir", "space_group": "I4/mmm", "property": "magnetic ground state among collinear orders", "method": {"name": "r²SCAN", "program": "dft", "known_error": "On metals of V to Ni other than oxides and halides in our tests, it told rightly whether a magnet has a net moment or is an antiferromagnet in 82 of 96, made strong magnets' net moments 14% too large on average, and gave moments to 13 of 22 that have no magnetic order. Its competing phases and elements may have used any of our builds. Put on one zero, their energies agreed within 0.13 meV per atom in nine of ten, but about one magnetic run in fifty ended in another state."}, "notes": ["The moments are spins alone, and a site's is that within a sphere whose radius is about 0.4 of its atom's shortest bond.", "The values with spin–orbit coupling rest on a further run, with no atom moved and the spins started along c. All the others leave it out.", "Plain r²SCAN's moments in the antiferromagnetic metals that we tested were about right where the measured ones are large, but 1 to 2 μB too high where those are about 2 μB or less. Plain r²SCAN also gives moments, small or large, to many metals that have no magnetic order."], "caution": "Some of these results are doubtful; see the notes after them.", "structure": {"cell": {"a": 3.731, "c": 7.541}, "sites": [["Ni", "2a", 0, 0, 0], ["Rh", "4d", 0, 0.5, 0.25], ["Ir", "2b", 0, 0, 0.5]], "relaxed_in": "r²SCAN", "starting_structure": "a calculated one from the Alexandria database"}, "values": {"magnetic_order": "antiferromagnetic", "kind_of_order_is_decided_in_this_method": true, "net_moment_μB_per_formula_unit": 0.0, "site_moments_μB": {"Ni": [0.67, -0.67], "Rh": [0.06, -0.06]}, "with_spin_orbit": {"sizes_of_spin_moments_μB": {"Ni": 0.62}}, "without_it_on_the_same_k_points": {"sizes_of_spin_moments_μB": {"Ni": 0.66}}, "list_of_orders": [{"order": "the ground state's order (spins opposed in half of the Ni–Ni pairs at 3.74 Å and half at 4.60 Å)", "energy_meV_per_magnetic_atom": -7.5}, {"order": "spins opposed in half of the Ni–Ni pairs at 3.74 Å, half of the Ni–Rh pairs at 4.58 Å and 1/4 of the Ni–Ni pairs at 4.60 Å", "energy_meV_per_magnetic_atom": 0.0}, {"order": "parallel spins (0.2 μB on Rh and 0.2 μB on Ir)", "energy_meV_per_magnetic_atom": 0}]}, "ground_state": {"method": "r²SCAN", "program": "dft", "energy_above_hull_meV_per_atom": 14}, "notes_on_the_results": {"notes": ["By their coarse meshes of k-points, the list's energies can be several meV off.", "Spins are opposed in half of the Ni–Ni pairs at 3.73 Å and in half at 4.60 Å. The spins form alternating (101) layers, 3.3 Å apart.", "This is the lowest state found from eight collinear starts. The list's distances and energies, per Ni, are from rougher runs with fewer k-points, on the structure relaxed from parallel spins. With the two compared states relaxed and with the full k-points, this state lies 6.2 meV per Ni below parallel spins. The list leaves out further states, from +8.8 up."]}}